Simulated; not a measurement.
{"formula": "PrO", "space_group": "Fm-3m", "property": "Bader charges", "method": {"name": "r²SCAN, with Bader's analysis of the density", "program": "our DFT code", "known_error": "In our tests on ten compounds of lanthanides with 4f in the core, our DFT code's charge on the lanthanide was 0.03 to 0.08 e higher than VASP's, and no other element's differed by more."}, "notes": ["A Bader charge is not an oxidation state: in a salt it's usually smaller, and in an alloy it also counts how the atoms share the space.", "Our own script averages the atoms' charges, and gives any maximum of the density on a bond between two like atoms of a non-metal or metalloid to those atoms.", "Electrons between the atoms, as in an electride, count as an atom's unless the density has a maximum there.", "The remaining notes are on the crystal's structure and ground state.", "Pr is calculated as trivalent, with its 4f electrons held in the core, so their moment and levels are left out. Its PAW file is pslibrary's, regenerated with an added f projector that was set by agreement with VASP."], "values": {"mean_charges_e": {"Pr": 1.53, "O": -1.53}, "mean_basin_volumes_Å3": {"Pr": 19.8, "O": 13.2}}, "structure": {"cell": {"a": 5.088}, "sites": [["Pr", "4a", 0, 0, 0], ["O", "4b", 0.5, 0.5, 0.5]], "relaxed_in": "r²SCAN", "starting_structure": "a calculated one from the Materials Project"}, "ground_state": {"method": "r²SCAN", "program": "our DFT code", "energy_above_hull_meV_per_atom": 56, "magnetic_order_without_4f_moments": "none"}, "run_times": {"this_property": ["Our DFT code, r²SCAN single point with Bader charges (2 atoms, 19×19×19 k-mesh): 6 s on 4 vCPUs (AMD EPYC)."]}}